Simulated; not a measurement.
{"formula": "Mn2(CO3)3", "space_group": "P1", "property": "orbital make-up of the electronic states", "method": {"name": "r²SCAN+U (U = 1.7 eV on Mn), with Löwdin's projections of the states", "program": "our DFT code", "known_error": "In our tests on eleven compounds of Cr to Ni, VASP's U, which acts on other orbitals than our DFT code's, gave the d states 1 to 9 points more of the valence edge, in one made the lowest empty state another band's, and moved the d states' centre up by up to 0.4 eV and the anion's p down by up to 0.6 in the five where those were compared, while another choice of orbitals often changes a share by 10 to 60% of itself."}, "notes": ["Our DFT code projects the states on free atoms' orbitals, made orthogonal by Löwdin's method, and our own script averages over energy, so counts and shares are approximate.", "A shell's centre is the mean energy of the middle 80% of its filled states, over all its element's atoms, and its marks are the means around their 10% and 90% points. Its count includes its share of the bonds, so a formally empty shell has one too.", "What a shell has below the lowest energy that is counted, as in the 2s bands of N, O and F, is left out, so its count can be short.", "Energies are from the valence-band top, and states are counted down to −12 eV. A shell may have gaps between its marks, so its centre is a mean and needn't be a level. Weight in a distant band can pull a mark far out, and the centre too.", "The U lowers the filled states of the shell that it acts on and raises the empty ones, so these figures depend on its size.", "The shares of the highest filled and the lowest empty state are means over any states that are degenerate with them. Those within 0.3 eV can differ, since a flatter band nearby can outweigh that state.", "The rest of the states lies in shells that aren't named, such as most elements' outer s, or in no orbital, as between the atoms. Most metals' empty p shells aren't projected on, so their neighbours' counts and shares take in part of that weight.", "The remaining notes are on the crystal's structure and ground state.", "In our tests on oxides, the gap in r²SCAN with a U missed measured ones by 0.5 eV on average, and was about as often too wide as too narrow.", "r²SCAN+U can choose the wrong magnetic order, or give one to a crystal that really has none."], "caution": "The crystal's structure or ground state is in some doubt; see the notes after the results.", "structure": {"cell": {"a": 7.558, "b": 7.527, "c": 7.578, "alpha": 105.7, "beta": 107.65, "gamma": 106.72}, "sites": [["Mn", "1a", 0, 0, 0], ["Mn", "1a", 0.0531, 0.5209, 0.3805], ["Mn", "1a", 0.3933, 0.0662, 0.5427], ["Mn", "1a", 0.5145, 0.3849, 0.0631], ["C", "1a", 0.1368, 0.9335, 0.7486], ["C", "1a", 0.3191, 0.4298, 0.6804], ["C", "1a", 0.4176, 0.6775, 0.3222], ["C", "1a", 0.6785, 0.3168, 0.4277], ["C", "1a", 0.7568, 0.1692, 0.9542], ["C", "1a", 0.9371, 0.7698, 0.1555], ["O", "1a", 0.0013, 0.7947, 0.7526], ["O", "1a", 0.1225, 0.8925, 0.2062], ["O", "1a", 0.1982, 0.8982, 0.6067], ["O", "1a", 0.208, 0.1126, 0.8945], ["O", "1a", 0.261, 0.5564, 0.625], ["O", "1a", 0.2364, 0.5419, 0.2565], ["O", "1a", 0.268, 0.2542, 0.5482], ["O", "1a", 0.4265, 0.4887, 0.8673], ["O", "1a", 0.4795, 0.857, 0.4443], ["O", "1a", 0.5379, 0.2632, 0.2527], ["O", "1a", 0.5423, 0.6273, 0.2605], ["O", "1a", 0.5989, 0.2089, 0.8923], ["O", "1a", 0.6313, 0.2556, 0.5551], ["O", "1a", 0.8027, 0.808, 0.0395], ["O", "1a", 0.7905, 0.0512, 0.8245], ["O", "1a", 0.8633, 0.4275, 0.4855], ["O", "1a", 0.8789, 0.2361, 0.1385], ["O", "1a", 0.8858, 0.6219, 0.2053]], "relaxed_in": "r²SCAN+U (U = 1.7 eV on Mn)", "starting_structure": "a calculated one from the Materials Project"}, "values": {"filled_shells": {"Mn 3d": {"electrons_per_atom": 4.9, "centre_eV": -3.88, "lower_mark_eV": -7.0, "upper_mark_eV": -1.6}, "C 2p": {"electrons_per_atom": 1.4, "centre_eV": -6.79, "lower_mark_eV": -8.0, "upper_mark_eV": -5.2}, "O 2p": {"electrons_per_atom": 4.8, "centre_eV": -4.14, "lower_mark_eV": -8.5, "upper_mark_eV": -1.4}}, "shares_within_0.3_eV_of_the_valence_band_top_percent": {"O 2p": 65, "Mn 3d": 31, "C 2p": 1, "the rest": 3}, "shares_within_0.3_eV_of_the_conduction_band_bottom_percent": {"Mn 3d": 55, "O 2p": 36, "C 2p": 1, "the rest": 8}, "shares_of_the_highest_filled_state_percent": {"O 2p": 66, "Mn 3d": 30, "C 2p": 1, "the rest": 3}, "shares_of_the_lowest_empty_state_percent": {"Mn 3d": 58, "O 2p": 32, "C 2p": 2, "the rest": 8}}, "ground_state": {"method": "r²SCAN+U", "program": "our DFT code", "energy_above_hull_meV_per_atom": 70, "magnetic_order": "antiferromagnetic"}, "notes_on_the_results": {"notes": ["The remaining notes are on the crystal's structure and ground state.", "The crystal's relaxation moved far from the starting structure.", "The electrons with a U may settle in several states, and this is the lowest that a search found in this cell."]}, "run_times": {"this_property": ["Our DFT code, r²SCAN+U single point with density of states (56 atoms, 48 k-points, 280-point k-mesh for the density of states, spin-polarised): 15 min on 16 vCPUs (AMD EPYC)."]}}